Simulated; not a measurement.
{"formula": "Tl2PbBe2F8", "space_group": "R-3m", "property": "refractive index and optical absorption", "method": {"name": "r²SCAN with spin–orbit coupling, by independent particles, with the shift that would give HSE06's gap without the coupling, and without excitons, local fields or phonons", "program": "dft", "known_error": "In our tests it missed 15 measured gaps of compounds of Tl, Pb or Bi by 0.4 eV on average, mostly too low, and eight refractive indices were 4% too high."}, "notes": ["Each transition is smeared by 0.1 eV, which limits how well an onset is placed.", "Local fields would lower the index and the absorption most for light polarised perpendicular to its layers. In our tests on four layered semiconductors, that index less the one within the layers was 0.2 to 0.6 too high, so a large birefringence may be half the real one, and a small one many times too small or of the wrong sign.", "In our tests on five halides of Tl or Pb, HSE06's gap with the coupling was 0.4 to 1.0 eV narrower than the measured one.", "The remaining notes are on the crystal's structure and ground state.", "Without spin–orbit coupling, the gap in r²SCAN+rVV10 of a halide of Tl or Pb is typically about 10% too narrow.", "With spin–orbit coupling a gap in r²SCAN+rVV10 is usually too narrow, so it needn't be nearer the real one than the gap without."], "values": {"refractive_index_at_long_wavelengths": 1.77, "electronic_permittivity": 3.15, "refractive_index_at_589_nm": 1.81, "refractive_index_at_589_nm_by_polarisation": {"across c": 1.82, "along c": 1.79}, "birefringence_at_long_wavelengths": 0.018, "birefringence_at_589_nm": 0.025, "abbe_number": 31, "onset_of_direct_absorption_at_1_per_μm_eV": 5.55, "onset_above_band_gap_eV": 0.23, "onset_of_direct_absorption_at_10_per_μm_eV": 5.55, "direct_absorption_at_589_nm_per_μm": 0, "efficiency_of_an_ideal_solar_cell_0.5_μm_thick_by_direct_absorption_percent": 0.0}, "structure": {"cell": {"a": 5.449, "c": 21.794}, "sites": [["Tl", "6c", 0, 0, 0.205], ["Pb", "3a", 0, 0, 0], ["Be", "6c", 0, 0, 0.3952], ["F", "6c", 0, 0, 0.3245], ["F", "18h", 0.1546, 0.8454, 0.5807]], "relaxed_in": "r²SCAN+rVV10", "starting_structure": "a calculated one, made by putting other elements into a structure from the Materials Project or the Crystallography Open Database and relaxing it with the learned potential PET-OMat"}, "ground_state": {"method": "r²SCAN+rVV10", "program": "dft", "energy_above_hull_meV_per_atom": 0, "magnetic_order": "none"}, "notes_on_the_results": {"notes": ["Every transition is moved up by 0.70 eV, which without the coupling would make the least direct gap 5.90 eV, as in HSE06. The coupling narrows r²SCAN's least direct gap by 0.35 eV, to 4.85 eV, which the shift makes 5.55 eV. It narrows r²SCAN's band gap by 0.34 eV, and the same change turns the 5.66 eV in HSE06 into 5.32 eV.", "Up to 13 eV, the mean ε₂, smoothed by 0.1 eV, has peaks of 5.5 at 6.2 eV, 4.7 at 8.0 eV and 3.0 at 9.8 eV.", "Without the coupling, by the same functional and shift, absorption would reach 1 per μm at 5.90 eV, which is 0.24 eV above its band gap of 5.66 eV; the index at 589 nm would be 1.79; the Abbe number would be 34.9; a film's efficiency would be 0.0%."]}, "run_times": {"this_property": ["r²SCAN single point, 2 runs (13 atoms): 10 s (108 k-points) and 12 s (196 k-points) on 4 vCPUs (Intel Xeon).", "r²SCAN single point with band energies, 3 runs (13 atoms, 108 k-points): from 16 s (bands at 52 k-points) to 19 s (bands at 55 k-points) on 4 vCPUs (Intel Xeon), summing to 52 s.", "HSE06 single point with band energies (13 atoms, 36 k-points, bands at 5 k-points): 13 s on 16 vCPUs (AMD EPYC).", "r²SCAN+SOC single point with band energies (13 atoms, 108 k-points, with a search for the band edges over many further k-points): 7 s on 16 vCPUs (Intel Xeon).", "r²SCAN+SOC single point with independent-particle optics (13 atoms, 108 k-points, 6,912-point k-mesh for the optics, 182 bands): 5.3 min on 16 vCPUs (AMD EPYC).", "r²SCAN single point with independent-particle optics (13 atoms, 108 k-points, 6,912-point k-mesh for the optics, 91 bands): 53 s on 16 vCPUs (Intel Xeon).", "r²SCAN single point with independent-particle optics (13 atoms, 108 k-points, 91 bands, k·p interpolation between the k-points): 38 s on 4 vCPUs (Intel Xeon).", "Together these used 1.9 vCPU-hours."]}}